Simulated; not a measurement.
{"formula": "Zr2AtCl5", "space_group": "Amm2", "property": "spin–orbit splittings at the band edges", "method": {"name": "r²SCAN with spin–orbit coupling", "program": "dft", "known_error": "In our tests on 11 semiconductors with no atom heavier than tellurium, r²SCAN's split-off energies were typically 5% under the measured ones (in Carrier and Wei, arXiv:cond-mat/0403409), while its gaps are usually too narrow, and its spin splittings have had only one test against measurement (Sakano et al., arXiv:1205.3005)."}, "notes": ["The bands, and so the gap, were made self-consistent with spin–orbit coupling, with no atom moved.", "Coordinates of k are in the reciprocal axes of the conventional cell.", "The remaining notes are on the crystal's structure and ground state.", "Nearly all the compounds of At from which the hull is built are copies of like elements' compounds, so a missing competing phase is likelier than usual.", "Spin–orbit coupling, left out unless a result names it, is strong in At. In our r²SCAN tests it raised four astatides' formation energies by 0.2 eV per At atom, lowered KAtF₄'s by as much, and narrowed the astatides' gaps by up to 0.9 eV."], "caution": "Some of these results are doubtful; see the notes after them.", "values": {"r²SCAN_gap_without_the_coupling_eV": 0.32, "r²SCAN_gap_with_the_coupling_eV": 0.31, "valence_top_at": "near k = (0.49, 0.5, 0.5)", "conduction_bottom_at": "near k = (0.01, 0.5, 0.5)", "valence_spin_splitting_meV": 7, "valence_spin_splitting_coefficient_α_eV_Å": 0.66, "conduction_spin_splitting_meV": 1, "conduction_spin_splitting_coefficient_α_eV_Å": "under 0.05"}, "structure": {"cell": {"a": 6.124, "b": 11.11, "c": 7.008}, "sites": [["Zr", "4c", 0.2613, 0, 0], ["At", "2a", 0, 0, 0.3601], ["Cl", "2b", 0.5, 0, 0.7016], ["Cl", "4d", 0, 0.1543, 0.8505], ["Cl", "4e", 0.5, 0.167, 0.1298]], "relaxed_in": "r²SCAN+rVV10", "starting_structure": "a guess, made by putting other elements into another crystal's structure, with its cell estimated from like compounds, by learned potentials and a fit to DFT's volumes"}, "ground_state": {"method": "r²SCAN+rVV10", "program": "dft", "energy_above_hull_meV_per_atom": 18, "magnetic_order": "none"}, "notes_on_the_results": {"notes": ["r²SCAN's gap with the coupling, 0.31 eV, is well under HSE06's with spin–orbit coupling, 0.82, which can make the spin splittings many times too large.", "Without the coupling, neither edge is a threefold level that lies clear of the other bands, so no split-off energy is given.", "Spins at the valence edge: the band's two branches lie 7.0 meV apart. The edge lies 0.005 Å⁻¹ from the zone-boundary point k = (0.5, 0.5, 0.5), where time reversal makes them meet, and 1.9 meV higher than the band there. Near that point they part by 2αk, with a linear coefficient α of 0.66 eV Å along [1 0 0] and next to nothing across it. The spins keep mostly to one axis, along [0 3 −2]. Their component along it makes up 100% of their squared length, with each direction of k weighted by its splitting squared. The points that are equivalent to it, or nearly, have other axes, and over them all the share is 84%. Rashba's pattern makes up 49% of the spins' squared length, with the same weights.", "Spins at the conduction edge: the band's two branches lie within 1 meV of each other. Near the zone-boundary point k = (0, 0.5, 0.5) they have no splitting that is linear in k, or one with a coefficient under 0.05 eV Å. The fit gives about 0.034, which is too small to be resolved here.", "The remaining notes are on the crystal's structure and ground state.", "In r²SCAN+rVV10, a gap as narrow as this crystal's is often half the real one, or less."]}, "run_times": {"this_property": ["r²SCAN single point, 2 runs (8 atoms): 16 s (48 k-points) and 42 s (180 k-points) on 4 vCPUs (Intel Xeon).", "r²SCAN single point with band energies (8 atoms, 90 k-points, bands at 115 k-points): 27 s on 16 vCPUs (Intel Xeon).", "r²SCAN single point with band energies (8 atoms, 90 k-points, bands at 40 k-points): 50 s on 4 vCPUs (Intel Xeon).", "r²SCAN+SOC single point with band energies (8 atoms, 72 k-points, with a search for the band edges over many further k-points): 4.4 min on 16 vCPUs (Intel Xeon).", "Together these used 85 vCPU-minutes."]}}